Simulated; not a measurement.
{"formula": "CeGdO2Br2", "space_group": "P4mm", "property": "effective masses", "method": {"name": "r²SCAN+rVV10 without spin–orbit coupling or phonons, as the bare bands' conductivity masses, averaged over each edge's carriers at 300 K", "program": "The DFT code and BoltzTraP2 26.3.1", "known_error": "We have no test on magnets or on bands as narrow as its holes', whose masses depend strongly on the functional, and whose real carriers often hop as small polarons."}, "notes": ["A carrier's mass is the harmonic mean over directions.", "The distance to the next band is the least at one k-point, among the states within 0.1 eV of the edge.", "The masses are averaged over magnetic domains.", "A density-of-states mass is that of one band with both spins which would hold as many carriers.", "Spin–orbit coupling on its heavy atoms can change the masses markedly.", "The moments are held in their order, which a real crystal may have lost at 300 K. Another order, even of nearly the same energy, can halve or double a heavy mass.", "Values are capped at 50 mₑ. A heavier mass is only rough, and the interpolation's noise can make it far too light.", "The remaining notes are on the crystal's structure and ground state.", "r²SCAN leaves the 4f electron of trivalent Ce at the Fermi level, which can make an insulator a metal. A partly filled 4f shell has several states in r²SCAN, and a calculation can end in one that is up to 0.1 eV per atom above the lowest.", "Beside the open 4f shell of trivalent Ce, Eu or Yb, the gap in r²SCAN+rVV10 usually opens at the 4f levels, and was 4 to 8 times too narrow in our tests on five oxides.", "r²SCAN+rVV10 can choose the wrong magnetic order, or give one to a crystal that really has none."], "caution": "Some of these results are doubtful; see the notes after them.", "values": {"electron_mass_mₑ": 2.4, "electron_masses_by_direction_mₑ": {"in the ab plane": 1.6, "along c": 39}, "electron_density_of_states_mass_mₑ": 1.9, "effective_density_of_conduction_states_at_300_K_per_cm3": 6.4e+19, "conduction_bottom_at": "Γ", "distance_to_the_next_conduction_band_of_its_spin_eV": 0.33, "distance_to_the_conduction_bottom_of_the_other_spin_eV": 0.57, "hole_mass_mₑ": 40, "hole_masses_by_direction_mₑ": {"in the ab plane": 27, "along c": "over 50"}, "hole_density_of_states_mass_mₑ": 16, "effective_density_of_valence_states_at_300_K_per_cm3": 1.7e+21, "valence_top_at": "Z", "distance_to_the_next_valence_band_of_its_spin_eV": "over 3", "distance_to_the_valence_top_of_the_other_spin_eV": "over 3"}, "structure": {"cell": {"a": 3.986, "c": 7.71}, "sites": [["Ce", "1a", 0, 0, 0], ["Gd", "1b", 0.5, 0.5, 0.3046], ["O", "2c", 0.5, 0, 0.1598], ["Br", "1a", 0, 0, 0.5059], ["Br", "1b", 0.5, 0.5, 0.8013]], "relaxed_in": "r²SCAN+rVV10", "starting_structure": "a calculated one from the Open Quantum Materials Database"}, "ground_state": {"method": "r²SCAN+rVV10", "program": "dft", "energy_above_hull_meV_per_atom": 12, "magnetic_order": "ferrimagnetic", "kind_of_order_is_decided_in_this_method": false}, "notes_on_the_results": {"notes": ["The valence band comes within 0.02 eV of its top at Γ too.", "Holes, whose edge lies at Z: 27.0 mₑ in the ab plane and 1100 along c, with a harmonic mean of 40.0. Their band comes within 0.02 eV of that edge at Γ, where the gap counts as direct. Their density-of-states mass, that of one band with both spins which would hold as many carriers as all their valleys do, is 16.4 mₑ. At the edge's own wavevector, the next band of its spin lies 3.57 eV lower. Among the states within 0.1 eV of the edge, that vertical distance falls to about 3.09 eV. The other spin's edge lies about 3.08 eV lower.", "The gap of these bands, 0.54 eV, is well under HSE06's, 3.38, so their edges may be other states than the real ones, or have other shapes.", "The conduction band may be cerium's 4f, which r²SCAN misplaces.", "The remaining notes are on the crystal's structure and ground state.", "The magnetic order is undecided, since the lowest states are too close to rank with confidence.", "The gap depends on the order: in r²SCAN+rVV10 and on the same k-points, another state, with opposed spins and no net moment, has a gap that is 0.16 eV wider."]}, "run_times": {"this_property": ["r²SCAN+rVV10 single point with band energies, 5 runs (6 atoms, 294 k-points, spin-polarised): from 47 s to 2.0 min (both of those: bands at 320 k-points) on 16 vCPUs, summing to 5.9 min.", "BoltzTraP2, band interpolation and Boltzmann transport (6 atoms, 4 bands, 388 irreducible k-points): 9 s on 4 vCPUs (AMD EPYC).", "Together these used 95 vCPU-minutes."]}}